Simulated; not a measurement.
{"title": "The residual resistivity of TiSi2 (C54) with Ni on sites of Ti, 11.9 for each 100 of all its sites, which is 36% of its Ti sites", "composition, at.%": {"Ti": 21.4, "Si": 66.7, "Ni": 11.9}, "the perfect crystal": "TiSi2 (C54), Fddd (70)", "series": ["The residual resistivity of TiSi2 (C54) with Ni on sites of Ti", "The residual resistivity of TiSi2 (C54) with defects, about 12 for each 100 of all the crystal's sites", "The residual resistivity of silicides with Ni on sites of the other element, about 12 for each 100 of all the crystal's sites"], "method": "The Kubo–Greenwood formula, summed by our own script on the levels and velocities of plane-wave PAW DFT in VASP 6.6.1, in r²SCAN, PBEsol and LDA, all on structures that PBEsol relaxed at 400 eV on 2×2×2 k-points. Each method has one self-consistent run on each cell, on 8 other inequivalent k-points, at 400 eV, with a Gaussian smearing of 0.1 eV and the PBE PAW datasets Si, Ti_pv and Ni. These cells have no spin, since PBEsol, begun with parallel moments, had kept none over 0.15 μB by the end of its relaxation, though its iterations can lose weak ones. A periodic cell conducts perfectly by itself, so each one's conductivity, as a mean over directions, was summed with an added scattering rate η of 0.1 to 0.5 eV (a Lorentzian's half width), and fitted to 1/(ρ + aη) + cη. The result is the cells' mean ρ, and the extrapolation is our own. The atoms are at rest, so it leaves out phonons, as well as grain boundaries, surfaces, spin–orbit coupling and localisation beyond the cell.", "structures found by": "Three supercells of different shapes each had 70 Ti and 140 Si sites. In each, 25 random Ti atoms were replaced by Ni. Each cell was shaken and relaxed on the learned potential PET-MAD, and PBEsol then relaxed its atoms and its cell. The disorder is frozen in, and wasn't annealed. We didn't calculate whether the crystal would hold so much, or would hold it in this form, so a real film may instead have other defects, clusters or a second phase.", "our tests": "We compared about 680 of our results with about 3 defects for each 100 sites, in PBEsol, with the dilute limit by another method and program, which they needn't match exactly. In hosts with ample carriers, about 530 defects with no spin gave a median of 0.99 times that limit, with four fifths between 0.78 and 1.22 times, and all between 0.3 and 2.5. Another 70 weak scatterers, whose limit is under 5 µΩ·cm, gave 0.8 to 2.3 times, and 34 that were run with spin 0.2 to 1.9. In semimetals and other hosts with few carriers, 46 gave 0.1 to 3.3 times. That leaves out the cases that we call unresolved and ten whose guests lay in another place, and no larger amount was compared. The functionals share these errors, so their spread is no bound on them.", "lab check": "This method narrowly passed its lab check on crystals. r²SCAN (or PBEsol, for three with moments) was off by a factor of 1.32 on average, where our limit for passing is 1.35, against the measured residual resistivities of 21 crystals with 2 to 26% of vacancies or solutes. It gave 0.6 to 1.3 times the measured value, but 3.5 times for one nitride whose perfect crystal is unstable. It put in the right order all ten pairs that differ only in amount, and whose measured values differ by over 20%. None had interstitials or exchanged atoms, and none was of NiAl, TiN, Ru, Mo, Rh or Ir.", "results": {"r²SCAN": {"the residual resistivity, in µΩ·cm": 183, "the same from each cell alone, µΩ·cm": [195, 174, 180], "the same from η of 0.2 to 0.6 eV, µΩ·cm": 182, "the same for the perfect crystal, which should give zero, µΩ·cm": 1.1, "states at the Fermi level, per eV and atom": 0.36, "the perfect crystal's states there": 0.36}, "PBEsol": {"the residual resistivity, in µΩ·cm": 181, "the same from each cell alone, µΩ·cm": [193, 172, 178], "the same from η of 0.2 to 0.6 eV, µΩ·cm": 180, "the same for the perfect crystal, which should give zero, µΩ·cm": 1.4, "states at the Fermi level, per eV and atom": 0.39, "the perfect crystal's states there": 0.39}, "LDA": {"the residual resistivity, in µΩ·cm": 181, "the same from each cell alone, µΩ·cm": [193, 172, 178], "the same from η of 0.2 to 0.6 eV, µΩ·cm": 180, "the same for the perfect crystal, which should give zero, µΩ·cm": 1.4, "states at the Fermi level, per eV and atom": 0.39, "the perfect crystal's states there": 0.4}}, "the methods' range, as % of their mean": 1, "the resistivity over the number of defects for each 100 of all the sites, µΩ·cm": {"r²SCAN": 15, "PBEsol": 15, "LDA": 15}, "each element's rough share of the states at the Fermi level within the atoms' spheres, in r²SCAN, %": {"Ti": 51, "Si": 23, "Ni": 26}, "the relaxed cells, in PBEsol": {"density, g/cm³": 4.51, "the perfect crystal's density, g/cm³": 4.18, "swelling over the perfect crystal with as many sites, % by volume (unsure by 0.5 points or more)": -3.9, "the largest principal strain of any cell against the perfect crystal, at equal volumes, % (unsure by up to 2 points)": 2.0, "rms move of the atoms from their sites, Å": 0.18, "shortest and typical distance from an atom of the first element to the nearest of the second, Å": {"Ni–Ni": [2.8, 3.44], "Ni–Ti": [2.81, 3.0], "Ni–Si": [2.26, 2.36], "Ti–Ti": [3.02, 3.12], "Ti–Si": [2.46, 2.51], "Si–Si": [2.35, 2.48]}}, "the first cell": {"vectors, Å": [[-4.5, -11.974, 4.163], [4.671, 4.062, 12.887], [-11.629, 8.164, 4.265]], "atoms, Å": [["Si", -15.01, -2.98, 10.74], ["Si", -3.51, -8.44, 6.33], ["Si", -13.73, -2.42, 12.82], ["Si", -2.25, -5.28, 8.5], ["Si", -3.33, -3.29, 6.4], ["Si", -3.36, -0.51, 6.39], ["Si", -2.25, -2.58, 8.48], ["Si", -2.05, 2.86, 8.54], ["Si", -0.91, 0.91, 6.31], ["Si", -5.7, -8.32, 10.17], ["Si", 0.16, 1.32, 8.58], ["Si", -4.56, -5.21, 12.73], ["Si", -3.5, -7.56, 10.83], ["Si", -3.44, -4.71, 10.59], ["Si", -2.21, -6.68, 12.81], ["Si", -2.28, -1.22, 12.77], ["Si", -1.11, -3.27, 10.57], ["Si", -1.08, -0.6, 10.67], ["Si", 0.07, -2.46, 12.61], ["Si", 0.01, 2.83, 12.93], ["Si", 1.14, 0.65, 10.84], ["Si", 1.2, 3.26, 10.81], ["Si", 2.3, 1.33, 12.94], ["Si", -2.12, -5.24, 16.97], ["Si", -1.01, -7.25, 14.93], ["Si", -0.98, -4.59, 14.87], ["Si", -4.47, -10.7, 4.15], ["Si", -4.45, -5.4, 4.19], ["Si", 1.3, -3.26, 14.84], ["Si", 1.23, -0.61, 14.86], ["Si", -2.26, -6.61, 4.22], ["Si", -2.36, -1.25, 4.29], ["Si", -1.11, -3.23, 2.14], ["Si", -1.16, -0.66, 2.11], ["Si", -11.53, 5.58, 8.51], ["Si", -4.36, -9.47, 8.46], ["Si", -5.67, 0.91, 6.48], ["Si", -5.6, 3.59, 6.52], ["Si", -4.51, 1.46, 8.56], ["Si", -4.68, 6.47, 8.42], ["Si", -3.36, 4.78, 6.31], ["Si", -8.04, -4.6, 10.53], ["Si", -2.17, 5.39, 8.53], ["Si", -6.9, -1.22, 12.72], ["Si", -5.74, -3.16, 10.62], ["Si", -5.73, -0.59, 10.65], ["Si", -4.57, -2.66, 12.75], ["Si", -4.61, 2.84, 12.85], ["Si", -3.39, 0.8, 10.68], ["Si", -3.38, 3.37, 10.72], ["Si", -2.31, 1.42, 12.88], ["Si", -2.3, 6.75, 12.9], ["Si", -1.13, 4.83, 10.79], ["Si", -5.66, -4.59, 14.88], ["Si", -0.01, 5.37, 12.92], ["Si", -4.59, -1.23, 16.99], ["Si", -3.36, -3.19, 14.89], ["Si", -3.36, -0.57, 14.91], ["Si", -2.1, -2.37, 16.99], ["Si", -6.93, -1.2, 4.32], ["Si", -1.14, 0.77, 15.1], ["Si", -1.13, 3.3, 15.06], ["Si", -4.67, -2.66, 4.39], ["Si", -4.75, 2.74, 4.24], ["Si", -3.5, 0.77, 2.15], ["Si", -8.04, -8.57, 6.1], ["Si", -2.35, 1.47, 4.2], ["Si", -6.85, -5.16, 8.37], ["Si", -5.78, -7.28, 6.33], ["Si", -5.68, -4.68, 6.18], ["Si", -4.54, -6.57, 8.37], ["Si", -4.59, -1.16, 8.48], ["Si", -7.92, 5.26, 6.38], ["Si", -12.85, -4.01, 10.41], ["Si", -6.97, 5.8, 8.73], ["Si", -11.61, -1.2, 12.7], ["Si", -10.47, -3.53, 10.74], ["Si", -10.38, -0.55, 10.7], ["Si", -9.27, -2.6, 12.77], ["Si", -9.23, 2.94, 12.78], ["Si", -8.14, 0.86, 10.68], ["Si", -8.08, 3.43, 10.69], ["Si", -6.9, 1.45, 12.82], ["Si", -6.94, 6.77, 12.89], ["Si", -5.69, 4.77, 10.62], ["Si", -5.76, 7.37, 10.69], ["Si", -4.63, 5.38, 12.82], ["Si", -9.17, -1.19, 17.06], ["Si", -8.03, -3.15, 14.87], ["Si", -8.03, -0.48, 14.88], ["Si", -6.86, -2.6, 16.97], ["Si", -6.88, 2.96, 17.11], ["Si", -5.78, 0.83, 14.96], ["Si", -5.73, 3.42, 14.99], ["Si", -4.62, 1.5, 17.12], ["Si", -8.92, 2.72, 4.73], ["Si", -3.41, 4.81, 15.0], ["Si", -3.5, 7.36, 15.07], ["Si", -6.91, 1.41, 4.31], ["Si", -11.49, -5.17, 8.4], ["Si", -10.31, -7.23, 6.19], ["Si", -10.39, -4.58, 6.27], ["Si", -9.15, -6.63, 8.27], ["Si", -9.26, -1.1, 8.51], ["Si", -8.03, -3.2, 6.3], ["Si", -8.06, -0.5, 6.44], ["Si", -6.86, -2.57, 8.46], ["Si", -6.81, 3.06, 8.57], ["Si", -12.71, 0.92, 10.66], ["Si", -1.02, -4.58, 6.32], ["Si", -11.54, 1.46, 12.77], ["Si", 0.08, -1.17, 8.48], ["Si", -10.36, 4.95, 10.65], ["Si", -10.39, 7.6, 10.6], ["Si", -9.23, 5.48, 12.92], ["Si", 2.37, 2.63, 8.66], ["Si", -8.05, 8.79, 10.89], ["Si", -12.62, -0.55, 14.92], ["Si", -6.93, 9.37, 12.96], ["Si", 0.13, -5.28, 12.76], ["Si", -10.3, 0.86, 14.88], ["Si", -10.36, 3.46, 14.91], ["Si", -9.19, 1.39, 17.05], ["Si", -9.18, 6.26, 16.86], ["Si", -8.04, 4.81, 15.11], ["Si", -8.01, 7.47, 15.16], ["Si", -6.5, 6.0, 17.13], ["Si", -6.97, 10.95, 17.17], ["Si", -5.79, 8.77, 15.12], ["Si", -10.3, -0.61, 19.15], ["Si", -9.28, 5.36, 4.31], ["Si", -13.97, -0.98, 8.43], ["Si", -7.98, 0.89, 19.2], ["Si", -12.73, -0.58, 6.34], ["Si", -11.6, -2.52, 8.61], ["Si", -11.54, 2.94, 8.46], ["Si", -10.46, 0.84, 6.35], ["Si", -10.47, 3.68, 6.32], ["Si", -9.19, 1.53, 8.48], ["Si", -9.11, 7.04, 8.63], ["Ti", -1.08, -6.01, 10.64], ["Ti", -2.26, -7.98, 8.57], ["Ti", -1.09, 2.07, 10.74], ["Ti", -2.19, 0.15, 8.48], ["Ti", -3.33, -5.87, 14.93], ["Ti", -0.99, -1.94, 14.83], ["Ti", -2.21, -3.95, 12.73], ["Ti", -3.48, -1.98, 2.19], ["Ti", -5.67, -9.87, 6.22], ["Ti", 2.33, 4.08, 12.91], ["Ti", -1.06, -1.87, 6.36], ["Ti", -2.31, -3.93, 4.22], ["Ti", -3.44, 6.11, 10.67], ["Ti", -5.72, -1.83, 14.86], ["Ti", -6.94, -3.93, 12.75], ["Ti", -3.43, 2.12, 15.03], ["Ti", -4.59, 0.1, 12.81], ["Ti", -2.29, 4.09, 12.91], ["Ti", -8.01, -5.89, 6.18], ["Ti", -3.31, 2.2, 6.41], ["Ti", -4.66, 0.1, 4.31], ["Ti", -3.4, -1.91, 10.61], ["Ti", -4.6, -3.95, 8.44], ["Ti", -10.33, -1.84, 14.92], ["Ti", -8.03, 2.19, 14.96], ["Ti", -6.94, 4.14, 12.89], ["Ti", -7.96, -1.96, 19.15], ["Ti", -4.63, 8.06, 12.89], ["Ti", -10.4, -1.88, 6.37], ["Ti", -4.56, 4.21, 17.13], ["Ti", -6.94, 4.12, 4.27], ["Ti", -8.13, -1.94, 10.6], ["Ti", -9.24, -3.82, 8.45], ["Ti", -5.77, 2.11, 10.69], ["Ti", -6.89, 0.19, 8.57], ["Ti", -11.54, 4.19, 12.74], ["Ti", -8.14, 10.13, 15.08], ["Ti", -9.23, 8.1, 13.0], ["Ti", -10.31, 2.17, 19.17], ["Ti", -11.49, 0.16, 17.06], ["Ti", -12.71, 2.23, 6.27], ["Ti", -10.33, 6.34, 6.4], ["Ti", -10.4, 2.2, 10.63], ["Ti", -11.59, 0.24, 8.49], ["Ti", -9.13, 4.33, 8.49], ["Ni", 0.11, 4.1, 8.95], ["Ni", -0.14, 0.24, 12.96], ["Ni", -3.08, -5.84, 6.38], ["Ni", -4.56, -7.97, 4.06], ["Ni", 1.53, 1.81, 6.63], ["Ni", -0.35, 0.05, 4.12], ["Ni", -4.22, 4.01, 8.65], ["Ni", -1.12, 6.1, 14.97], ["Ni", -4.56, -3.84, 16.93], ["Ni", -5.8, -1.69, 6.44], ["Ni", -7.23, -3.87, 4.17], ["Ni", -5.87, -5.65, 10.6], ["Ni", -7.2, -7.97, 8.19], ["Ni", -11.49, -3.65, 13.05], ["Ni", -9.07, 0.19, 12.81], ["Ni", -5.71, 6.06, 14.84], ["Ni", -6.89, 0.18, 17.11], ["Ni", -7.76, 2.06, 6.67], ["Ni", -10.06, -5.96, 10.23], ["Ni", 0.95, -1.98, 10.44], ["Ni", -9.15, 3.84, 17.07], ["Ni", -7.03, 8.52, 17.23], ["Ni", -12.92, -1.52, 10.4], ["Ni", -13.74, -4.11, 8.13], ["Ni", -8.14, 6.17, 10.9]]}, "run_times": ["relaxations with the learned potential PET-MAD, and not DFT, 4 runs (210 atoms): 32 to 67 s each on 4 vCPUs (Intel Xeon).", "PBEsol test for moments, in VASP, 3 runs (210 atoms): 1,709 to 2,442 s each on 32 vCPUs (AMD EPYC, Intel Xeon).", "PBEsol relaxation, in VASP, 8 runs (210 atoms): 601 to 7,114 s each on 32 vCPUs (AMD EPYC, Intel Xeon).", "r²SCAN single point with optical matrix elements, in VASP, 6 runs (210 atoms): 2,737 to 6,310 s each on 32 vCPUs (AMD EPYC).", "PBEsol single point with optical matrix elements, in VASP, 6 runs (210 atoms): 1,251 to 3,294 s each on 32 vCPUs (AMD EPYC, Intel Xeon).", "LDA single point with optical matrix elements, in VASP, 6 runs (210 atoms): 875 to 3,934 s each on 32 vCPUs (AMD EPYC, Intel Xeon)."]}